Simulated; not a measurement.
{"formula": "Na3VOS3", "space_group": "Pnma", "property": "infrared spectrum", "method": {"name": "r²SCAN, from the harmonic vibrations at Γ and the Born charges", "program": "dft", "known_error": "In our tests of r²SCAN on 200 measured infrared and Raman lines of 41 crystals, half of the frequencies were within 1.6% and nine in ten within 7%, soft ones worst, but no intensity was compared with a measurement."}, "notes": ["By symmetry, the optical modes are 14Ag + 10B1g + 14B2g + 10B3g, seen in Raman spectra alone; 13B1u + 9B2u + 13B3u, seen in infrared spectra alone; and 10Au, seen in neither.", "Only a few kinds of bond are examined in naming a mode's motion, so it may also stretch others.", "The lines are at their harmonic, transverse frequencies. Stability away from Γ wasn't calculated. Intensities are areas, averaged over directions and for a mole of the formula as it's written. A relative one has the largest as 100, and is null where symmetry forbids the line. Brackets give the direction of the field that is absorbed. Only the main shares of the kinetic energy are given.", "The remaining notes are on the crystal's structure and ground state.", "In our tests on thirteen oxides of pentavalent V, the gap in r²SCAN was from 13% narrower than the measured one to 30% wider, and more often wider."], "caution": "Some of these results are doubtful; see the notes after them.", "structure": {"cell": {"a": 5.881, "b": 9.645, "c": 11.858}, "sites": [["Na", "4c", 0.2369, 0.25, 0.1314], ["Na", "8d", 0.2516, 0.0439, 0.8706], ["V", "4c", 0.1544, 0.25, 0.5467], ["O", "4c", 0.3731, 0.25, 0.9483], ["S", "4c", 0.25, 0.25, 0.3687], ["S", "8d", 0.2302, 0.5601, 0.1256]], "relaxed_in": "r²SCAN", "starting_structure": "a measured one from the Crystallography Open Database"}, "values": {"infrared_active_lines": 35, "strongest_line_cm-1": 890, "its_intensity_km_per_mol": 530, "total_intensity_km_per_mol": 2323, "highest_polar_longitudinal_frequency_cm-1": 918, "lines": [{"frequency_cm-1": 34, "symmetry": "Au", "relative_intensity": null, "raman_active": false, "kinetic_energy": "S 45%, Na 29%, V 20%"}, {"frequency_cm-1": 48, "symmetry": "B1u (∥ c)", "relative_intensity": 0, "raman_active": false, "kinetic_energy": "S 41%, Na 29%, V 23%"}, {"frequency_cm-1": 51, "symmetry": "B3g", "relative_intensity": null, "raman_active": true, "kinetic_energy": "Na 51%, S 49%"}, {"frequency_cm-1": 54, "symmetry": "Ag", "relative_intensity": null, "raman_active": true, "kinetic_energy": "S 49%, Na 46%"}, {"frequency_cm-1": 61, "symmetry": "B2g", "relative_intensity": null, "raman_active": true, "kinetic_energy": "S 39%, Na 29%, V 24%"}, {"frequency_cm-1": 65, "symmetry": "Ag", "relative_intensity": null, "raman_active": true, "kinetic_energy": "S 41%, Na 28%, V 24%"}, {"frequency_cm-1": 76, "symmetry": "B3g", "relative_intensity": null, "raman_active": true, "kinetic_energy": "S 50%, Na 40%"}, {"frequency_cm-1": 76, "symmetry": "B1g", "relative_intensity": null, "raman_active": true, "kinetic_energy": "S 58%, Na 34%"}, {"frequency_cm-1": 78, "symmetry": "B3u (∥ a)", "relative_intensity": 0, "raman_active": false, "kinetic_energy": "S 51%, Na 44%"}, {"frequency_cm-1": 78, "symmetry": "B2u (∥ b)", "relative_intensity": 0, "raman_active": false, "kinetic_energy": "Na 58%, S 41%"}, {"frequency_cm-1": 80, "symmetry": "Au", "relative_intensity": null, "raman_active": false, "kinetic_energy": "S 54%, Na 42%"}, {"frequency_cm-1": 84, "symmetry": "B2u (∥ b)", "relative_intensity": 3, "raman_active": false, "kinetic_energy": "S 53%, Na 45%"}, {"frequency_cm-1": 86, "symmetry": "B2g", "relative_intensity": null, "raman_active": true, "kinetic_energy": "S 41%, V 26%, Na 25%"}, {"frequency_cm-1": 88, "symmetry": "B1g", "relative_intensity": null, "raman_active": true, "kinetic_energy": "S 49%, Na 41%"}, {"frequency_cm-1": 95, "symmetry": "B2g", "relative_intensity": null, "raman_active": true, "kinetic_energy": "S 49%, Na 47%"}, {"frequency_cm-1": 101, "symmetry": "Au", "relative_intensity": null, "raman_active": false, "kinetic_energy": "Na 70%, S 29%"}, {"frequency_cm-1": 108, "symmetry": "B1g", "relative_intensity": null, "raman_active": true, "kinetic_energy": "Na 89%"}, {"frequency_cm-1": 108, "symmetry": "B1u (∥ c)", "relative_intensity": 7, "raman_active": false, "kinetic_energy": "Na 49%, S 48%"}, {"frequency_cm-1": 108, "symmetry": "Ag", "relative_intensity": null, "raman_active": true, "kinetic_energy": "S 40%, V 31%, Na 18%"}, {"frequency_cm-1": 112, "symmetry": "B3g", "relative_intensity": null, "raman_active": true, "kinetic_energy": "Na 38%, S 28%, V 22%"}, {"frequency_cm-1": 112, "symmetry": "B3u (∥ a)", "relative_intensity": 0, "raman_active": false, "kinetic_energy": "S 41%, V 31%"}, {"frequency_cm-1": 114, "symmetry": "Au", "relative_intensity": null, "raman_active": false, "kinetic_energy": "Na 74%, S 24%"}, {"frequency_cm-1": 120, "symmetry": "B1u (∥ c)", "relative_intensity": 16, "raman_active": false, "kinetic_energy": "Na 82%"}, {"frequency_cm-1": 120, "symmetry": "B3g", "relative_intensity": null, "raman_active": true, "kinetic_energy": "Na 84%, S 16%"}, {"frequency_cm-1": 122, "symmetry": "B2u (∥ b)", "relative_intensity": 24, "raman_active": false, "kinetic_energy": "Na 75%, S 22%"}, {"frequency_cm-1": 126, "symmetry": "Au", "relative_intensity": null, "raman_active": false, "kinetic_energy": "Na 54%, S 42%"}, {"frequency_cm-1": 126, "symmetry": "B1g", "relative_intensity": null, "raman_active": true, "kinetic_energy": "Na 83%"}, {"frequency_cm-1": 128, "symmetry": "Ag", "relative_intensity": null, "raman_active": true, "kinetic_energy": "Na 87%"}, {"frequency_cm-1": 132, "symmetry": "B2g", "relative_intensity": null, "raman_active": true, "kinetic_energy": "Na 63%, S 23%"}, {"frequency_cm-1": 133, "symmetry": "B3u (∥ a)", "relative_intensity": 2, "raman_active": false, "kinetic_energy": "Na 85%"}, {"frequency_cm-1": 142, "symmetry": "B1g", "relative_intensity": null, "raman_active": true, "kinetic_energy": "S 60%, V 22%"}, {"frequency_cm-1": 144, "symmetry": "B2u (∥ b)", "relative_intensity": 15, "raman_active": false, "kinetic_energy": "Na 60%, S 40%"}, {"frequency_cm-1": 151, "symmetry": "B3g", "relative_intensity": null, "raman_active": true, "kinetic_energy": "Na 52%, S 38%"}, {"frequency_cm-1": 157, "symmetry": "Ag", "relative_intensity": null, "raman_active": true, "kinetic_energy": "Na 54%, S 41%"}, {"frequency_cm-1": 158, "symmetry": "B2g", "relative_intensity": null, "raman_active": true, "kinetic_energy": "Na 77%, S 16%"}, {"frequency_cm-1": 160, "symmetry": "B3u (∥ a)", "relative_intensity": 25, "raman_active": false, "kinetic_energy": "Na 78%"}, {"frequency_cm-1": 161, "symmetry": "Ag", "relative_intensity": null, "raman_active": true, "kinetic_energy": "Na 76%"}, {"frequency_cm-1": 162, "symmetry": "B1u (∥ c)", "relative_intensity": 7, "raman_active": false, "kinetic_energy": "Na 63%, S 27%"}, {"frequency_cm-1": 164, "symmetry": "B3u (∥ a)", "relative_intensity": 0, "raman_active": false, "kinetic_energy": "Na 54%, S 36%"}, {"frequency_cm-1": 164, "symmetry": "B3g", "relative_intensity": null, "raman_active": true, "kinetic_energy": "Na 55%, S 42%"}, {"frequency_cm-1": 165, "symmetry": "B2g", "relative_intensity": null, "raman_active": true, "kinetic_energy": "Na 59%, S 33%"}, {"frequency_cm-1": 166, "symmetry": "B1u (∥ c)", "relative_intensity": 0, "raman_active": false, "kinetic_energy": "Na 52%, S 37%"}, {"frequency_cm-1": 167, "symmetry": "B1g", "relative_intensity": null, "raman_active": true, "kinetic_energy": "Na 68%, S 28%"}, {"frequency_cm-1": 168, "symmetry": "B2u (∥ b)", "relative_intensity": 0, "raman_active": false, "kinetic_energy": "Na 52%, S 39%"}, {"frequency_cm-1": 173, "symmetry": "Au", "relative_intensity": null, "raman_active": false, "kinetic_energy": "Na 50%, S 41%"}, {"frequency_cm-1": 174, "symmetry": "B1u (∥ c)", "relative_intensity": 3, "raman_active": false, "kinetic_energy": "S 65%, Na 33%"}, {"frequency_cm-1": 176, "symmetry": "B3g", "relative_intensity": null, "raman_active": true, "kinetic_energy": "S 62%, Na 35%"}, {"frequency_cm-1": 176, "symmetry": "Ag", "relative_intensity": null, "raman_active": true, "kinetic_energy": "S 66%, Na 32%"}, {"frequency_cm-1": 179, "symmetry": "B2g", "relative_intensity": null, "raman_active": true, "kinetic_energy": "S 58%, Na 40%"}, {"frequency_cm-1": 180, "symmetry": "B3u (∥ a)", "relative_intensity": 0, "raman_active": false, "kinetic_energy": "S 67%, Na 30%"}, {"frequency_cm-1": 180, "symmetry": "B1g", "relative_intensity": null, "raman_active": true, "kinetic_energy": "S 68%, Na 31%"}, {"frequency_cm-1": 200, "symmetry": "Ag", "relative_intensity": null, "raman_active": true, "kinetic_energy": "Na 59%, S 33%"}, {"frequency_cm-1": 203, "symmetry": "B3u (∥ a)", "relative_intensity": 12, "raman_active": false, "kinetic_energy": "Na 63%, S 29%"}, {"frequency_cm-1": 204, "symmetry": "Au", "relative_intensity": null, "raman_active": false, "kinetic_energy": "S 56%, Na 29%"}, {"frequency_cm-1": 206, "symmetry": "B2u (∥ b)", "relative_intensity": 4, "raman_active": false, "kinetic_energy": "Na 42%, S 40%, V 18%"}, {"frequency_cm-1": 208, "symmetry": "B1u (∥ c)", "relative_intensity": 7, "raman_active": false, "kinetic_energy": "Na 54%, S 30%"}, {"frequency_cm-1": 208, "symmetry": "B2g", "relative_intensity": null, "raman_active": true, "kinetic_energy": "Na 48%, S 42%"}, {"frequency_cm-1": 213, "symmetry": "Ag", "relative_intensity": null, "raman_active": true, "kinetic_energy": "Na 47%, S 45%"}, {"frequency_cm-1": 217, "symmetry": "Au", "relative_intensity": null, "raman_active": false, "kinetic_energy": "S 54%, Na 43%"}, {"frequency_cm-1": 220, "symmetry": "B2u (∥ b)", "relative_intensity": 10, "raman_active": false, "kinetic_energy": "S 68%, Na 29%"}, {"frequency_cm-1": 220, "symmetry": "B3u (∥ a)", "relative_intensity": 5, "raman_active": false, "kinetic_energy": "Na 44%, S 38%"}, {"frequency_cm-1": 223, "symmetry": "B2g", "relative_intensity": null, "raman_active": true, "kinetic_energy": "Na 66%"}, {"frequency_cm-1": 225, "symmetry": "B1u (∥ c)", "relative_intensity": 0, "raman_active": false, "kinetic_energy": "Na 42%, S 27%, V 22%"}, {"frequency_cm-1": 228, "symmetry": "B1u (∥ c)", "relative_intensity": 5, "raman_active": false, "kinetic_energy": "Na 58%, S 34%"}, {"frequency_cm-1": 230, "symmetry": "B1g", "relative_intensity": null, "raman_active": true, "kinetic_energy": "S 56%, Na 37%"}, {"frequency_cm-1": 232, "symmetry": "B3u (∥ a)", "relative_intensity": 8, "raman_active": false, "kinetic_energy": "Na 47%, S 25%, V 19%"}, {"frequency_cm-1": 234, "symmetry": "B3g", "relative_intensity": null, "raman_active": true, "kinetic_energy": "S 59%, Na 36%"}, {"frequency_cm-1": 236, "symmetry": "B2g", "relative_intensity": null, "raman_active": true, "kinetic_energy": "S 43%, Na 37%, V 16%"}, {"frequency_cm-1": 237, "symmetry": "Ag", "relative_intensity": null, "raman_active": true, "kinetic_energy": "Na 44%, S 27%, V 20%"}, {"frequency_cm-1": 328, "symmetry": "B1u (∥ c)", "relative_intensity": 0, "raman_active": false, "kinetic_energy": "O 73%, S 19%", "motion": "turns VO groups"}, {"frequency_cm-1": 330, "symmetry": "B3u (∥ a)", "relative_intensity": 0, "raman_active": false, "kinetic_energy": "O 72%, S 19%", "motion": "turns VO groups"}, {"frequency_cm-1": 333, "symmetry": "Ag", "relative_intensity": null, "raman_active": true, "kinetic_energy": "O 73%, S 17%", "motion": "turns VO groups"}, {"frequency_cm-1": 334, "symmetry": "B2g", "relative_intensity": null, "raman_active": true, "kinetic_energy": "O 75%, S 17%", "motion": "turns VO groups"}, {"frequency_cm-1": 349, "symmetry": "B1g", "relative_intensity": null, "raman_active": true, "kinetic_energy": "O 74%, S 18%", "motion": "turns VO groups"}, {"frequency_cm-1": 350, "symmetry": "B3g", "relative_intensity": null, "raman_active": true, "kinetic_energy": "O 73%, S 18%", "motion": "turns VO groups"}, {"frequency_cm-1": 352, "symmetry": "B2u (∥ b)", "relative_intensity": 1, "raman_active": false, "kinetic_energy": "O 77%", "motion": "turns VO groups"}, {"frequency_cm-1": 353, "symmetry": "Au", "relative_intensity": null, "raman_active": false, "kinetic_energy": "O 76%", "motion": "turns VO groups"}, {"frequency_cm-1": 435, "symmetry": "B3u (∥ a)", "relative_intensity": 2, "raman_active": false, "kinetic_energy": "S 82%", "motion": "stretches V–S"}, {"frequency_cm-1": 436, "symmetry": "B1u (∥ c)", "relative_intensity": 5, "raman_active": false, "kinetic_energy": "S 81%", "motion": "stretches V–S"}, {"frequency_cm-1": 436, "symmetry": "B2g", "relative_intensity": null, "raman_active": true, "kinetic_energy": "S 82%", "motion": "stretches V–S"}, {"frequency_cm-1": 436, "symmetry": "Ag", "relative_intensity": null, "raman_active": true, "kinetic_energy": "S 83%", "motion": "stretches V–S"}, {"frequency_cm-1": 465, "symmetry": "B2g", "relative_intensity": null, "raman_active": true, "kinetic_energy": "V 54%, S 43%", "motion": "stretches V–S"}, {"frequency_cm-1": 474, "symmetry": "B1u (∥ c)", "relative_intensity": 90, "raman_active": false, "kinetic_energy": "V 53%, S 42%", "motion": "stretches V–S"}, {"frequency_cm-1": 476, "symmetry": "Ag", "relative_intensity": null, "raman_active": true, "kinetic_energy": "V 53%, S 43%", "motion": "stretches V–S"}, {"frequency_cm-1": 481, "symmetry": "Au", "relative_intensity": null, "raman_active": false, "kinetic_energy": "V 57%, S 40%", "motion": "stretches V–S"}, {"frequency_cm-1": 496, "symmetry": "B3g", "relative_intensity": null, "raman_active": true, "kinetic_energy": "V 56%, S 38%", "motion": "stretches V–S"}, {"frequency_cm-1": 504, "symmetry": "B2u (∥ b)", "relative_intensity": 85, "raman_active": false, "kinetic_energy": "V 55%, S 41%", "motion": "stretches V–S"}, {"frequency_cm-1": 514, "symmetry": "B3u (∥ a)", "relative_intensity": 0, "raman_active": false, "kinetic_energy": "V 48%, S 48%", "motion": "stretches V–S"}, {"frequency_cm-1": 519, "symmetry": "B1g", "relative_intensity": null, "raman_active": true, "kinetic_energy": "V 54%, S 40%", "motion": "stretches V–S"}, {"frequency_cm-1": 886, "symmetry": "B2g", "relative_intensity": null, "raman_active": true, "kinetic_energy": "O 75%, V 25%", "motion": "stretches V–O"}, {"frequency_cm-1": 887, "symmetry": "Ag", "relative_intensity": null, "raman_active": true, "kinetic_energy": "O 75%, V 25%", "motion": "stretches V–O"}, {"frequency_cm-1": 890, "symmetry": "B3u (∥ a)", "relative_intensity": 100, "raman_active": false, "kinetic_energy": "O 75%, V 25%", "motion": "stretches V–O"}, {"frequency_cm-1": 893, "symmetry": "B1u (∥ c)", "relative_intensity": 0, "raman_active": false, "kinetic_energy": "O 75%, V 25%", "motion": "stretches V–O"}]}, "ground_state": {"method": "r²SCAN", "program": "dft", "energy_above_hull_meV_per_atom": 0, "magnetic_order": "none"}, "notes_on_the_results": {"notes": ["The second strongest line, at 474 cm⁻¹, is 90% as strong as the strongest, so a small error could make them change places.", "The Born charges, as means over directions and each element's atoms, are 1.18 for Na, 2.40 for V, −1.38 for O and −1.52 for S. A line's dipole needn't follow from the mean Born charges, since their principal values run from 0.72 to 1.51 for Na, from −2.82 to −0.60 for O and from −3.03 to −0.77 for S."]}, "run_times": {"this_property": ["r²SCAN DFPT Γ-point phonons, permittivity and Born charges with their ground state (32 atoms, 24 k-points, further k-points of its own for the field's response): 58 s on 16 vCPUs (AMD EPYC)."]}}